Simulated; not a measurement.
{"formula": "MnNi2", "space_group": "C2/m", "property": "magnetocrystalline anisotropy and orbital moments", "method": {"name": "r²SCAN with spin–orbit coupling, in the projected form, by second variation, summed by tetrahedra", "program": "dft", "known_error": "On 20 ferromagnetic metals in our tests, given their measured structures and orders, it had the measured easy direction for 16 and the anisotropy constant within a factor of two for 10, but another order can reverse its sign. r²SCAN has no unique form for spins that can tilt. On 60 random magnets with small cells, in the DFT code but with smearing, older PAW data and coarser k-meshes, the spin–orbit part in its multicollinear form, which we trust less, differed from the projected form's by a median of 21%, and had the other sign for 6. In the projected form, second variation came within 10% of self-consistent runs for 56 of the 58 of those that had both."}, "notes": ["The anisotropy field is 2K/M, the magnetic hardness is √(K/μ₀M²), and the bound on the energy product is for a coercivity as large as that field.", "The anisotropy is for 0 K, and includes the dipolar energy. We haven't tested the orbital moments against measurements.", "An element's sites are numbered as they come in the structure.", "The remaining notes are on the crystal's structure and ground state.", "r²SCAN can give a metal moments that are too large, or that the real one lacks, and can choose the wrong order.", "r²SCAN's large moments on Mn made several metals' volumes over 5% too large in our tests."], "structure": {"cell": {"a": 7.82, "b": 3.672, "c": 5.005, "beta": 105.25}, "sites": [["Mn", "4i", 0.3445, 0, 0.1798], ["Ni", "2a", 0, 0, 0], ["Ni", "2c", 0, 0, 0.5], ["Ni", "4i", 0.3267, 0, 0.6661]], "relaxed_in": "r²SCAN", "starting_structure": "a calculated one from the Alexandria database"}, "values": {"anisotropy_constant_MJ_per_m3": 0.28, "anisotropy_energy_meV_per_magnetic_atom": 0.02, "easy_axis": "[1 0 −0.16]", "hard_axis": "[0.23 0 1]", "direction_is_clear_of_the_k_point_error": true, "anisotropy_field_T": 0.41, "magnetic_hardness_parameter": 0.35, "bound_on_the_energy_product_kJ_per_m3": 418, "spin_magnetisation_T": 1.68, "orbital_moments_μB": {"spins along [1 0 −0.16]": {"Mn": 0.014, "Ni1": 0.039, "Ni2": 0.054, "Ni3": 0.04}, "spins along b": {"Mn": 0.014, "Ni1": 0.04, "Ni2": 0.048, "Ni3": 0.039}}}, "ground_state": {"method": "r²SCAN", "program": "dft", "energy_above_hull_meV_per_atom": 54, "magnetic_order": "ferromagnetic"}, "notes_on_the_results": {"notes": ["Spin–orbit coupling is added to the collinear state by second variation. In r²SCAN the spin moments within atomic spheres are Mn 3.57, Ni1 0.74, Ni2 0.86, Ni3 0.73 μB. The magnetic atoms are taken to be those of Mn, Ni1, Ni2 and Ni3.", "The easiest direction is [1 0 −0.16]. Spins along b cost 0.0199 meV per magnetic atom more, and along [0.23 0 1], the hardest, 0.0406. The barrier between the first two is K = 0.277 MJ/m³, to within about 0.018 from the k-points and how they are summed.", "In meV per magnetic atom, the energy along b less that along [1 0 −0.16] is made of +0.0279 from spin–orbit coupling in second variation with smearing, −0.0005 from removing the smearing and −0.0074 from the dipolar fields between the atoms (without a sample's shape). Half the change in each element's spin–orbit energy is Mn −0.0099, Ni +0.0373. That splits what two elements cause together equally between them, and would add up to the first part if second order were exact.", "Orbital moments are means over a site's atoms, projected on orthogonalised (Löwdin) atomic orbitals, in second variation, and positive where parallel to the atom's spin.", "The dipolar part is summed over the spin density of the run without spin–orbit coupling. It leaves out each atom's field on itself, taking an atom to be all the points that lie nearest to it. With touching spheres as the atoms, it would be −0.0076 meV per magnetic atom, in place of −0.0074.", "In its projected form, r²SCAN sees the spin density only along the direction that is being tested, so a tilt of the spins away from that direction has no exchange field.", "The finest k-mesh has 4,320 points. The directions' energies are summed on it by tetrahedra, which have no smearing but converge more slowly with the k-mesh. The density, the spin and orbital moments and the elements' shares have a Gaussian smearing of 0.1 eV. The PAW data and the cutoff, of 528 eV, are the defaults of the DFT code."]}, "run_times": {"this_property": ["r²SCAN single point (6 atoms, 540 k-points, spin-polarised): 65 s on 4 vCPUs (Intel Xeon).", "NumPy and SciPy, dipolar sum over the spin density: 8 s on 4 vCPUs (Intel Xeon).", "r²SCAN single point with force-theorem magnetic anisotropy, continued from the converged state (6 atoms, 540 k-points, 4,320-point k-mesh for the non-self-consistent bands, spin-polarised): 12 min on 4 vCPUs (Intel Xeon).", "Together these used 52 vCPU-minutes."]}}